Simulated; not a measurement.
{"series": "Ions by the loss of Cl from MoHClₙ, in the gas", "what_changes": "the number of Cl ligands, n", "about": "These values are gathered from the members' own records, and the series may have further members that aren't given here. A pair of members is compared in the methods that have both. The methods disagree on it if two put it in opposite orders, each by more than any stated margin, and it's otherwise too close to tell if one is within that margin. Signs are counted likewise. A percentage is null where the mean size is within the margin. Agreement between methods doesn't show that they're right.", "quantities": [{"quantity": "the threshold at 0 K of dissociative attachment, with the electron on what is lost, in eV", "methods_and_checks": ["A threshold is the least energy that an electron has to bring for the parts at rest, with no barrier or resonance calculated, and a negative one means that the step gives out energy. Single points in PySCF, in a triple-zeta basis with diffuse functions (quadruple zeta for CCSD(T)), on ωB97X-D3(BJ) structures, with a shared spin–orbit shift and, unless the value is vertical, zero-point energy. A member may never have been made. Each ion has the lowest form that any start reached. Other isomers weren't searched for, and may lie lower. Thresholds of attachment aren't checked against measurements."], "members": [{"member": "e⁻ + MoHCl → MoH + Cl⁻", "ωB97M-V": 0.37, "PBE0-D3(BJ)": 0.33, "r²SCAN-D4": 0.34, "B2GP-PLYP-D3(BJ)": 0.41, "CCSD(T)": 0.33}, {"member": "e⁻ + MoHCl2 → MoHCl + Cl⁻", "ωB97M-V": 0.35, "PBE0-D3(BJ)": 0.4, "r²SCAN-D4": 0.44, "B2GP-PLYP-D3(BJ)": 0.46, "CCSD(T)": 0.4}, {"member": "e⁻ + MoHCl3 → MoHCl2 + Cl⁻", "ωB97M-V": 0.23, "PBE0-D3(BJ)": 0.36, "r²SCAN-D4": 0.49, "B2GP-PLYP-D3(BJ)": 0.45, "CCSD(T)": 0.35}, {"member": "e⁻ + MoHCl4 → MoHCl3 + Cl⁻", "ωB97M-V": -1.4, "PBE0-D3(BJ)": -1.18, "r²SCAN-D4": -1.05, "B2GP-PLYP-D3(BJ)": -1.11, "CCSD(T)": -1.25}], "agreement": {"margin": 0.05, "all methods": {"on_each_member's_sign": {"agree": 4, "disagree": 0}, "on_each_pair's_order": {"agree": 3, "disagree": 1, "too_close_to_tell": 2}}, "PBE0-D3(BJ) against ωB97M-V": {"on_each_member's_sign": {"agree": 4, "disagree": 0}, "on_each_pair's_order": {"agree": 3, "disagree": 0, "too_close_to_tell": 3}, "mean_difference": 0.09, "mean_absolute_difference_as_percent_of_the_mean_size": 18.7, "mean_absolute_difference_in_changes_between_members_as_percent_of_their_mean_size": 15.8}, "r²SCAN-D4 against ωB97M-V": {"on_each_member's_sign": {"agree": 4, "disagree": 0}, "on_each_pair's_order": {"agree": 3, "disagree": 1, "too_close_to_tell": 2}, "mean_difference": 0.167, "mean_absolute_difference_as_percent_of_the_mean_size": 31.1, "mean_absolute_difference_in_changes_between_members_as_percent_of_their_mean_size": 24.1}, "B2GP-PLYP-D3(BJ) against ωB97M-V": {"on_each_member's_sign": {"agree": 4, "disagree": 0}, "on_each_pair's_order": {"agree": 3, "disagree": 0, "too_close_to_tell": 3}, "mean_difference": 0.165, "mean_absolute_difference_as_percent_of_the_mean_size": 28.1, "mean_absolute_difference_in_changes_between_members_as_percent_of_their_mean_size": 15.8}, "CCSD(T) against ωB97M-V": {"on_each_member's_sign": {"agree": 4, "disagree": 0}, "on_each_pair's_order": {"agree": 3, "disagree": 0, "too_close_to_tell": 3}, "mean_difference": 0.07, "mean_absolute_difference_as_percent_of_the_mean_size": 15.3, "mean_absolute_difference_in_changes_between_members_as_percent_of_their_mean_size": 11.8}}}, {"quantity": "the threshold at 0 K of dissociative ionisation, in eV", "methods_and_checks": ["A threshold is the least energy that an electron has to bring for the parts at rest, with no barrier or resonance calculated, and a negative one means that the step gives out energy. Single points in PySCF, in a triple-zeta basis with diffuse functions (quadruple zeta for CCSD(T)), on ωB97X-D3(BJ) structures, with a shared spin–orbit shift and, unless the value is vertical, zero-point energy. A member may never have been made. Each ion has the lowest form that any start reached. Other isomers weren't searched for, and may lie lower. The check that follows covers only the members that are marked as within it. On 16 measured thresholds of dissociative ionisation (of halomethanes, three hydrides and three carbonyls), ωB97M-V is off by a mean of 0.25 eV (2.1%), which passes the limit of 3% that was set beforehand, as do its trends."], "members": [{"member": "e⁻ + MoHCl → MoH⁺ + Cl + 2 e⁻", "ωB97M-V": 11.44, "PBE0-D3(BJ)": 11.56, "r²SCAN-D4": 11.82, "B2GP-PLYP-D3(BJ)": 11.48, "CCSD(T)": 11.5}, {"member": "e⁻ + MoHCl2 → MoHCl⁺ (rearranged) + Cl + 2 e⁻", "note": "MoHCl⁺ has 1 stretched or broken Mo–H bond (3.12 Å) and 1 new Cl–H contact at a bonding distance (1.29 Å). So this value isn't comparable with an intact ion's.", "ωB97M-V": 11.99, "PBE0-D3(BJ)": 12.02, "r²SCAN-D4": 12.35, "B2GP-PLYP-D3(BJ)": 12.05, "CCSD(T)": 12.01}, {"member": "e⁻ + MoHCl3 → MoHCl2⁺ + Cl + 2 e⁻", "ωB97M-V": 12.66, "PBE0-D3(BJ)": 12.66, "r²SCAN-D4": 12.71, "B2GP-PLYP-D3(BJ)": 12.63, "CCSD(T)": 12.6}, {"member": "e⁻ + MoHCl4 → MoHCl3⁺ + Cl + 2 e⁻", "ωB97M-V": 11.21, "PBE0-D3(BJ)": 11.25, "r²SCAN-D4": 11.27, "B2GP-PLYP-D3(BJ)": 11.15, "CCSD(T)": 11.16}], "agreement": {"margin": 0.05, "all methods": {"on_each_member's_sign": {"agree": 4, "disagree": 0}, "on_each_pair's_order": {"agree": 6, "disagree": 0}}, "PBE0-D3(BJ) against ωB97M-V": {"on_each_member's_sign": {"agree": 4, "disagree": 0}, "on_each_pair's_order": {"agree": 6, "disagree": 0}, "mean_difference": 0.0475, "mean_absolute_difference_as_percent_of_the_mean_size": 0.4, "mean_absolute_difference_in_changes_between_members_as_percent_of_their_mean_size": 7.6}, "r²SCAN-D4 against ωB97M-V": {"on_each_member's_sign": {"agree": 4, "disagree": 0}, "on_each_pair's_order": {"agree": 6, "disagree": 0}, "mean_difference": 0.212, "mean_absolute_difference_as_percent_of_the_mean_size": 1.8, "mean_absolute_difference_in_changes_between_members_as_percent_of_their_mean_size": 26.3}, "B2GP-PLYP-D3(BJ) against ωB97M-V": {"on_each_member's_sign": {"agree": 4, "disagree": 0}, "on_each_pair's_order": {"agree": 6, "disagree": 0}, "mean_difference": 0.0025, "mean_absolute_difference_as_percent_of_the_mean_size": 0.4, "mean_absolute_difference_in_changes_between_members_as_percent_of_their_mean_size": 8.8}, "CCSD(T) against ωB97M-V": {"on_each_member's_sign": {"agree": 4, "disagree": 0}, "on_each_pair's_order": {"agree": 6, "disagree": 0}, "mean_difference": -0.0075, "mean_absolute_difference_as_percent_of_the_mean_size": 0.4, "mean_absolute_difference_in_changes_between_members_as_percent_of_their_mean_size": 8.8}}}, {"quantity": "the threshold at 0 K of dissociative attachment, with the electron on what remains, in eV", "methods_and_checks": ["A threshold is the least energy that an electron has to bring for the parts at rest, with no barrier or resonance calculated, and a negative one means that the step gives out energy. Single points in PySCF, in a triple-zeta basis with diffuse functions (quadruple zeta for CCSD(T)), on ωB97X-D3(BJ) structures, with a shared spin–orbit shift and, unless the value is vertical, zero-point energy. A member may never have been made. Each ion has the lowest form that any start reached. Other isomers weren't searched for, and may lie lower. Thresholds of attachment aren't checked against measurements."], "members": [{"member": "e⁻ + MoHCl → MoH⁻ + Cl", "note": "The methods disagree on the spin of MoH⁻: the septet is lower in PBE0-D3(BJ) and r²SCAN-D4, by up to 0.05 eV. The relaxed MoH⁻ is taken as the quintet in every method. In the reference determinant of CCSD(T), MoH⁻ is a mixture of spins (⟨S²⟩ is 6.57, against 6.00 for a pure quintet), which makes CCSD(T) and B2GP-PLYP-D3(BJ) less sure.", "ωB97M-V": 3.43, "PBE0-D3(BJ)": 3.5, "r²SCAN-D4": 3.55, "B2GP-PLYP-D3(BJ)": 3.51, "CCSD(T)": 3.28}, {"member": "e⁻ + MoHCl2 → MoHCl⁻ + Cl", "ωB97M-V": 2.19, "PBE0-D3(BJ)": 2.14, "r²SCAN-D4": 2.26, "B2GP-PLYP-D3(BJ)": 2.23, "CCSD(T)": 2.06}, {"member": "e⁻ + MoHCl3 → MoHCl2⁻ + Cl", "ωB97M-V": 1.36, "PBE0-D3(BJ)": 1.48, "r²SCAN-D4": 1.73, "B2GP-PLYP-D3(BJ)": 1.57, "CCSD(T)": 1.39}, {"member": "e⁻ + MoHCl4 → MoHCl3⁻ + Cl", "note": "CCSD(T) is unsure, since its triples move it by 0.70 eV for this value.", "ωB97M-V": -0.39, "PBE0-D3(BJ)": -0.07, "r²SCAN-D4": 0.23, "B2GP-PLYP-D3(BJ)": 0.02, "CCSD(T)": -0.21}], "agreement": {"margin": 0.05, "all methods": {"on_each_member's_sign": {"agree": 3, "disagree": 1}, "on_each_pair's_order": {"agree": 6, "disagree": 0}}, "PBE0-D3(BJ) against ωB97M-V": {"on_each_member's_sign": {"agree": 4, "disagree": 0}, "on_each_pair's_order": {"agree": 6, "disagree": 0}, "mean_difference": 0.115, "mean_absolute_difference_as_percent_of_the_mean_size": 7.6, "mean_absolute_difference_in_changes_between_members_as_percent_of_their_mean_size": 9.4}, "r²SCAN-D4 against ωB97M-V": {"on_each_member's_sign": {"agree": 3, "disagree": 1}, "on_each_pair's_order": {"agree": 6, "disagree": 0}, "mean_difference": 0.295, "mean_absolute_difference_as_percent_of_the_mean_size": 16.0, "mean_absolute_difference_in_changes_between_members_as_percent_of_their_mean_size": 15.5}, "B2GP-PLYP-D3(BJ) against ωB97M-V": {"on_each_member's_sign": {"agree": 3, "disagree": 0, "too_close_to_tell": 1}, "on_each_pair's_order": {"agree": 6, "disagree": 0}, "mean_difference": 0.185, "mean_absolute_difference_as_percent_of_the_mean_size": 10.0, "mean_absolute_difference_in_changes_between_members_as_percent_of_their_mean_size": 10.1}, "CCSD(T) against ωB97M-V": {"on_each_member's_sign": {"agree": 4, "disagree": 0}, "on_each_pair's_order": {"agree": 6, "disagree": 0}, "mean_difference": -0.0175, "mean_absolute_difference_as_percent_of_the_mean_size": 6.6, "mean_absolute_difference_in_changes_between_members_as_percent_of_their_mean_size": 9.4}}}]}